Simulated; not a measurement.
{"formula": "Sc2Zr2Zn", "space_group": "I4/mmm", "property": "relaxed structure and formation energy", "method": {"name": "r²SCAN", "program": "dft", "known_error": "On alloys and other crystals with few anions or none in our tests, it missed measured formation enthalpies by 0.05 eV per atom and volumes by 1.5% on average. Its competing phases and elements may have used any of our builds. Put on one zero, their energies agreed within 0.13 meV per atom in nine of ten, but about one magnetic run in fifty ended in another state."}, "notes": ["A learned potential took the relaxation's first steps, and DFT finished it. No distortion of lower symmetry was looked for, except any that an order of spins or orbitals brings, so the crystal may be unstable against one.", "The hull is built from a list of measured and predicted phases of these elements, in the same method. Most of those were relaxed by a learned potential and then loosely by DFT, which in a few left the potential's cell as it was.", "In our tests the cohesive energies of 22 transition metals missed by 0.4 eV per atom on average, and a compound carries its elements' errors in proportion.", "The states at the Fermi level are averaged over about 0.1 eV.", "The formation energy is relative to hcp Sc (ferromagnetic in r²SCAN, unlike the real metal; the moments lower that metal by about 40 meV per Sc atom), ω-Zr (lower in r²SCAN than its usual form) and hcp Zn.", "Our list of phases has no other structure of this formula, so none was compared."], "values": {"formation_energy_eV_per_atom": -0.133, "energy_above_hull_meV_per_atom": 50, "cohesive_energy_eV_per_atom": 4.31, "band_gap_eV": 0.0, "states_at_fermi_level_per_eV_per_atom": 1.03, "unenhanced_sommerfeld_coefficient_mJ_per_K2_per_mol_of_atoms": 2.42, "density_g_per_cm3": 5.19, "volume_Å3_per_atom": 21.6, "magnetic_order": "none", "dimensions_of_bonding": 3, "is_polar": false, "nearest_neighbours_Å": {"Sc–Zn": 2.91, "Zr–Zr": 3.21}, "neighbours": {"Sc": "4 Zn at 2.91 Å, 5 Sc (4 at 3.21 and 1 at 3.64 Å) and 4 Zr at 3.23 Å", "Zr": "8 Zr at 3.21 Å and 4 Sc at 3.23 Å [cuboctahedron]", "Zn": "8 Sc at 2.91 Å and 4 Zn at 3.21 Å [cuboctahedron]"}, "lowest_mixture_of_other_formulas": [{"formula": "Sc2Zn", "space_group": "Pnma", "share_of_atoms": 0.45, "formation_energy_eV_per_atom": -0.295, "structure_is_from": "OQMD"}, {"formula": "ScZr8", "space_group": "P6/mmm", "share_of_atoms": 0.45, "formation_energy_eV_per_atom": -0.02, "structure_is_by_analogy": true}, {"formula": "ScZn", "space_group": "Pm-3m", "share_of_atoms": 0.1, "formation_energy_eV_per_atom": -0.407, "structure_is_from": "the Materials Project"}], "energy_above_that_mixture_meV_per_atom": 50}, "structure": {"cell": {"a": 3.206, "c": 21.007}, "sites": [["Sc", "4e", 0, 0, 0.4135], ["Zr", "4e", 0, 0, 0.196], ["Zn", "2a", 0, 0, 0]], "relaxed_in": "r²SCAN", "before_relaxation": {"source": "a calculated one from the Alexandria database", "space_group": "I4/mmm", "cell": {"a": 3.202, "c": 21.03}, "sites": [["Sc", "4e", 0, 0, 0.4121], ["Zr", "4e", 0, 0, 0.1957], ["Zn", "2a", 0, 0, 0]]}}, "notes_on_the_results": {"notes": ["No lower state came from starting with parallel or opposed spins. The first, coarse run had moments, which died in the relaxation."]}, "run_times": {"relaxation_and_ground_state": ["The learned potential PET-MAD, first guess at the structure, which DFT may not use (5 atoms): 14 s on 4 vCPUs (AMD EPYC).", "r²SCAN single point, 15 runs: from 6 s (5 atoms, 400 k-points, light settings) to 59 s (10 atoms, 200 k-points, spin-polarised, light settings) on 4 vCPUs, summing to 4.7 min.", "r²SCAN single point (10 atoms, 196 k-points, spin-polarised, light settings): 12 s on 16 vCPUs (AMD EPYC).", "r²SCAN relaxation, 2 runs (5 atoms, 400 k-points, spin-polarised, 6 steps): 13 to 15 s each on 16 vCPUs (AMD EPYC).", "r²SCAN single point with band energies (5 atoms, 400 k-points, bands at 198 k-points): 17 s on 4 vCPUs (Intel Xeon).", "Together these used 31 vCPU-minutes."]}}